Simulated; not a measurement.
{"material": "amorphous In₅₈Sn₄₂ oxide", "family": "amorphous oxide semiconductors", "design": {"base": "In", "second": "Sn", "second_percent": 42, "third": null, "third_percent": 0, "fourth": null, "fourth_percent": 0}, "nominal_atomic_percent": {"In": 21.4, "O": 63.1, "Sn": 15.5}, "method": "One cell of this glass, which learned potentials quenched from the melt and DFT then relaxed. One cell's values scatter about the glass's. Springs kept the hot anions from pairing. So fast a quench leaves more disorder than a real glass has, and the composition may really crystallise or unmix. VASP then calculated the cells in r²SCAN+rVV10 at one k-point, without spin. A cell counts as relaxed if no force is over 0.15 eV/Å. A learned potential proposes how the ions follow a strain or a field, and directions in which it slides are pinned. That can leave one cell's modulus a fifth too high. The moduli are Voigt's averages, an upper bound. Neighbours are counted within 1.32 times the cation's usual distance to its three nearest anions, and their means are over the cations. The mean bond length averages each kind of bond's median. The formation energy is from the elements' crystals and molecules, whose runs had their own cutoff and k-meshes, with no correction. The electrons' responses are plain r²SCAN's. ε∞ is from our DFT code, by perturbation theory on a 3×3×3 mesh, with the cells as VASP had relaxed them. The ions' part of κ is VASP's, with Born charges from a finite field at one k-point. The spectrum is VASP's, of independent electrons on a 3×3×3 mesh, with the empty bands raised by HSE06's shift. Tauc's line is fitted where α is 30,000 to 200,000 per cm, and no gap is given where it ends well below the cells' lowest transitions. The index is at 633 nm, from our DFT code's ε∞, with that spectrum's dispersion.", "check_against_measurements": {"summary": "Against measurements on dense films and bulk glasses of oxides and oxynitrides, this method's mean error, and its root-mean-square error in a change, were: density 1% low and 5% (45 cases); Young's modulus 18% low and 21% (29 cases); index 1% high and 3% (34 cases); dielectric constant κ 3% low and 37% (76 cases); Tauc gap 13% low and 23% (31 cases, and 1 with no value). Over amorphous materials of all sorts, they were 1% high and 2% for 50 bond lengths, and 1% high and 13% for 53 coordination numbers. No formation energy or thermal conductivity was compared. Those cases had ε∞ from VASP's finite field at one k-point, so the index and κ with our DFT code's ε∞ haven't been compared with measurements.", "properties": {"density": {"bar": "met", "least_change_taken_as_resolved": "12%"}, "Young's modulus": {"bar": "missed, with an error in a change of 21% (23% among films), against a bar of 11% and 64% for predicting no change", "least_change_taken_as_resolved": "26%"}, "refractive index": {"bar": "missed, with an error in a change of 4.1% among films, against a bar of 3.5% and 19% for predicting no change", "least_change_taken_as_resolved": "7%"}, "dielectric constant κ": {"bar": "missed, with an error in a change of 37% (45% among films), against a bar of 15% and 90% for predicting no change", "least_change_taken_as_resolved": "57%"}, "mean bond length": {"bar": "missed, with an error in a change of 2.7% among films, against a bar of 2% and 22% for predicting no change", "least_change_taken_as_resolved": "4%"}, "mean coordination number": {"bar": "missed, with an error in a change of 13% (15% among films), against a bar of 10% and 69% for predicting no change", "least_change_taken_as_resolved": "17%"}}}, "atoms_in_the_cell": {"In": 22, "O": 65, "Sn": 16}, "density_g_per_cm3": 6.732, "youngs_modulus_gpa": 116.56, "mean_coordination": 5.658, "mean_bond_length_angstrom": 2.112, "formation_energy_ev_per_atom": -1.767, "static_dielectric_constant": 14.493, "refractive_index": 2.17, "bulk_modulus_gpa": 112.893, "shear_modulus_gpa": 43.888, "electronic_dielectric_constant": 4.415, "hse06_gap_between_levels_at_gamma_ev": 2.151, "failures": [], "structure_from_the_learned_potential": {"cubic_cell_side_angstrom": 11.052, "positions_angstrom": {"In": [[6.527, 3.095, 4.052], [11.006, 7.007, 7.477], [3.242, 5.915, 7.341], [1.654, 7.21, 4.556], [3.941, 3.124, 1.556], [4.482, 0.475, 9.919], [5.659, 6.836, 1.712], [7.864, 7.03, 10.324], [4.674, 10.589, 1.824], [9.338, 1.475, 6.066], [1.411, 9.521, 2.146], [9.149, 7.857, 2.571], [0.306, 4.056, 3.495], [9.001, 4.81, 1.596], [9.259, 4.2, 9.174], [8.739, 6.135, 5.23], [2.409, 1.042, 4.298], [6.909, 4.189, 7.134], [2.791, 9.879, 6.746], [7.876, 1.246, 8.982], [8.501, 9.109, 7.685], [9.486, 10.52, 0.641]], "O": [[6.488, 0.776, 10.456], [8.661, 1.189, 1.542], [4.969, 10.42, 8.011], [5.895, 2.05, 6.055], [0.427, 6.275, 1.226], [6.148, 1.099, 2.386], [1.248, 5.671, 6.428], [7.339, 3.696, 2.157], [10.563, 3.365, 1.718], [7.876, 7.712, 4.184], [2.952, 10.621, 2.99], [8.161, 1.969, 4.411], [4.527, 9.479, 5.548], [3.349, 4.832, 9.234], [9.591, 7.64, 8.951], [6.714, 8.369, 6.523], [10.847, 3.034, 5.178], [5.537, 3.31, 8.368], [6.68, 10.42, 4.541], [7.065, 8.678, 9.234], [9.505, 5.624, 10.718], [4.056, 5.313, 1.98], [1.02, 8.951, 0.141], [10.893, 1.815, 7.48], [9.517, 11.036, 9.687], [2.531, 7.839, 2.74], [3.75, 1.19, 0.807], [3.409, 1.82, 8.855], [2.19, 3.295, 7.323], [0.004, 8.559, 3.584], [4.311, 4.385, 6.09], [7.4, 5.203, 8.973], [1.204, 7.178, 9.173], [10.294, 10.206, 7.297], [7.786, 6.584, 1.495], [8.45, 2.781, 7.612], [9.838, 5.63, 3.469], [1.301, 10.832, 5.454], [0.247, 0.164, 1.588], [4.043, 9.731, 10.832], [5.834, 6.539, 10.734], [3.468, 8.165, 8.121], [3.261, 7.085, 0.007], [0.312, 4.222, 8.922], [5.473, 3.487, 0.133], [8.379, 9.756, 2.251], [2.127, 3.55, 0.447], [9.566, 10.949, 4.663], [5.523, 8.804, 2.502], [5.262, 6.243, 8.001], [3.615, 0.907, 6.028], [9.713, 5.206, 7.006], [1.876, 10.244, 8.684], [1.817, 2.448, 2.913], [5.569, 6.476, 3.81], [9.636, 7.935, 6.132], [8.374, 2.782, 10.409], [7.231, 4.71, 5.241], [9.468, 8.366, 0.469], [3.511, 6.795, 5.412], [1.226, 8.383, 6.23], [4.504, 3.314, 3.605], [1.975, 5.318, 3.551], [7.659, 0.067, 7.219], [0.863, 1.659, 10.148]], "Sn": [[5.371, 4.903, 9.679], [2.352, 6.26, 1.514], [5.998, 8.41, 4.495], [2.592, 8.604, 9.951], [2.069, 3.269, 9.457], [5.784, 0.013, 6.218], [10.772, 9.567, 5.395], [8.001, 0.313, 3.302], [0.207, 0.297, 8.705], [4.053, 5.225, 4.235], [0.865, 2.006, 1.122], [10.872, 7.264, 10.63], [7.046, 2.213, 0.795], [5.481, 8.275, 8.094], [4.104, 2.61, 7.049], [0.312, 3.864, 6.892]]}}, "structure_relaxed_by_dft": {"cubic_cell_side_angstrom": 11.047, "positions_angstrom": {"In": [[6.518, 3.092, 4.049], [11.0, 7.003, 7.465], [3.241, 5.935, 7.332], [1.642, 7.191, 4.543], [3.943, 3.119, 1.556], [4.476, 0.471, 9.913], [5.66, 6.833, 1.717], [7.86, 7.028, 10.327], [4.668, 10.586, 1.823], [9.321, 1.491, 6.057], [1.417, 9.512, 2.144], [9.152, 7.84, 2.572], [0.303, 4.05, 3.497], [8.993, 4.801, 1.59], [9.253, 4.198, 9.172], [8.717, 6.139, 5.226], [2.412, 1.047, 4.298], [6.902, 4.21, 7.138], [2.785, 9.866, 6.728], [7.873, 1.253, 8.977], [8.507, 9.107, 7.687], [9.486, 10.511, 0.644]], "O": [[6.482, 0.781, 10.452], [8.653, 1.184, 1.544], [4.995, 10.423, 8.019], [5.887, 2.049, 6.058], [0.426, 6.268, 1.219], [6.134, 1.104, 2.387], [1.244, 5.66, 6.411], [7.324, 3.705, 2.156], [10.552, 3.36, 1.714], [7.866, 7.716, 4.18], [2.956, 10.606, 3.002], [8.154, 1.973, 4.403], [4.533, 9.471, 5.561], [3.344, 4.836, 9.214], [9.59, 7.635, 8.942], [6.722, 8.358, 6.528], [10.842, 3.018, 5.175], [5.536, 3.313, 8.366], [6.668, 10.421, 4.534], [7.071, 8.677, 9.24], [9.508, 5.622, 10.713], [4.068, 5.308, 1.98], [1.013, 8.951, 0.131], [10.862, 1.816, 7.492], [9.512, 11.033, 9.683], [2.523, 7.818, 2.724], [3.726, 1.189, 0.799], [3.415, 1.836, 8.866], [2.171, 3.261, 7.31], [0.005, 8.555, 3.58], [4.282, 4.381, 6.089], [7.398, 5.208, 8.988], [1.208, 7.175, 9.155], [10.314, 10.175, 7.311], [7.778, 6.572, 1.497], [8.433, 2.792, 7.608], [9.836, 5.633, 3.47], [1.295, 10.831, 5.445], [0.259, 0.165, 1.58], [4.045, 9.715, 10.83], [5.821, 6.553, 10.727], [3.474, 8.163, 8.115], [3.248, 7.066, 11.039], [0.312, 4.231, 8.919], [5.469, 3.489, 0.129], [8.387, 9.741, 2.257], [2.125, 3.575, 0.449], [9.555, 10.941, 4.671], [5.509, 8.8, 2.501], [5.276, 6.24, 7.982], [3.608, 0.904, 6.03], [9.701, 5.201, 6.994], [1.894, 10.249, 8.679], [1.814, 2.447, 2.912], [5.578, 6.467, 3.817], [9.631, 7.931, 6.121], [8.383, 2.781, 10.418], [7.216, 4.71, 5.237], [9.463, 8.357, 0.466], [3.506, 6.803, 5.397], [1.231, 8.371, 6.22], [4.492, 3.303, 3.611], [1.979, 5.297, 3.547], [7.672, 0.069, 7.209], [0.866, 1.661, 10.145]], "Sn": [[5.364, 4.908, 9.679], [2.353, 6.228, 1.504], [5.99, 8.407, 4.495], [2.592, 8.599, 9.944], [2.065, 3.275, 9.452], [5.793, 0.017, 6.22], [10.768, 9.563, 5.394], [7.999, 0.307, 3.3], [0.213, 0.294, 8.705], [4.058, 5.222, 4.236], [0.868, 2.011, 1.122], [10.869, 7.255, 10.617], [7.043, 2.214, 0.797], [5.49, 8.272, 8.1], [4.098, 2.608, 7.053], [0.307, 3.859, 6.888]]}}, "run_times": ["r²SCAN response to a field in our DFT code, 4 runs (103 atoms): 29 to 44 s each on one H100."]}